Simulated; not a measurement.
{"defect": "interstitial F", "place": "0.9 Å into the amorphous Al₂O₃ from interface 1, amorphous InGaZn₄O₇ under amorphous Al₂O₃", "stack": "amorphous Al₂O₃ on amorphous InGaZn₄O₇", "series": ["interstitial F in a stack of amorphous Al₂O₃ on amorphous InGaZn₄O₇, by its depth at interface 1, amorphous InGaZn₄O₇ under amorphous Al₂O₃"], "model": "The clean cell has 273 atoms and is 11.0 × 11.0 Å in the plane. It repeats 14 Å of amorphous InGaZn₄O₇ and 11 Å of amorphous Al₂O₃, with no vacuum. The periodic stack has 14 Å of amorphous InGaZn₄O₇ and 11 Å of amorphous Al₂O₃, with two abrupt interfaces and no hydrogen. Both glasses were melted and quenched together, with walls to keep their cations from mixing, on the learned potential NEP89, and then annealed on the learned potential PET-MAD, while a restraint kept the layers from polarising along the normal. This one was chosen from 10 that r²SCAN relaxed, by their energies, gaps, built-in fields and odd coordinations. r²SCAN aged it by keeping whichever of 490 local disturbances lowered it, and relaxed its atoms and its period at a fixed area. The disorder of so small a cell leaves a built-in field of about 0.6 V/nm in the amorphous Al₂O₃, in r²SCAN. It is one model of many possible local structures.", "method": "Plane-wave PAW DFT in our DFT code, with waves that fade out about a cutoff of 510 eV and end at 561, the one k-point (¼, ¼, ¼) and 0.01 eV of Gaussian smearing. The meta-GGA r²SCAN and the screened hybrid HSE06 each relaxed all the atoms, at a fixed lattice. The learned potential PET-MAD, which knows no charge, relaxed 78 starts near this site and proposed 28 forms. Rough neutral single points, and then the relaxed states' orbitals, suggested which charges could be stable with the Fermi level between about -0.2 and 4.1 eV on HSE06's scale below. No charge past ±4 was tried, nor past ±2 in a cell that differs from the clean one only by an O atom or an added H. r²SCAN relaxed the likeliest forms, and some that were built by rule, with the charge +1, 0 or −1. In each charge that it held, it also relaxed any new form among the lowest two that another learned potential found from those forms and 32 or more distortions. That search had two rounds, whose starts and forms are counted together, repeats included. The second had more and other distortions, and handed up to twice as many forms to r²SCAN. HSE06 relaxed the lowest of them and further starts, with the charge 0 or −1. Each charge's lowest state was then solved again, in every functional, with a free spin and a search for lower electronic states. A charge counts only if it stays at the defect. Its periodic images are removed by this study's own solution of Komsa and Pasquarello's model, with a Gaussian charge and a fitted dipole between layers of calculated permittivity, lined up at the far atoms. As a check, HSE06 relaxed each state again in a cell of twice the area, without that search. A layer's band edges are calculated apart, in the same functional on a k-mesh, and lined up by the potential at its inner atoms. They are the bulk material's, and lack a thin layer's confinement, though a monolayer's are those of the lone sheet. A crystal's have r²SCAN's shift from spin–orbit coupling, which nothing else has, and a glass's lie in the tails of its bands. No energy has vibrations or temperature.", "known_errors": "Against 10 measured levels of dangling bonds at Si and SiC under SiO₂, HSE06 was 0.58 eV off on average (28% of the gap). That failed our check, as it did no better between like cases than predicting no change. On Si its +1/0 levels were on average 0.31 eV too low (28%), and its 0/−1 levels 0.13 eV too high (12%). On SiC those of a C adatom over a second-layer C, which may not be the measured centre, were 2.01 eV too high (62%). Against 46 measured levels of main-group defects in bulk crystals, placed in the middle of such stacks' channels, HSE06 gave a value for 43, and was 0.13 eV off on average (7% of the gap). That missed our marks, but beat predicting no change between like cases. Against 24 measured levels of transition metals placed likewise, HSE06 was 0.18 eV off on average (13% of the gap). That passed our check. Against 9 measured levels in insulators, which are less surely assigned, HSE06 gave a value for 7, and was 0.54 eV off on average (8% of the insulator's calculated gap), mostly too low. That missed our marks, but beat predicting no change between like cases. Against 36 measured valence offsets at insulators, HSE06 was 0.73 eV off on average (36% of their size), mostly too low. That missed our marks, but beat predicting no change between like cases. HSE06's isotropic hyperfine couplings were a median of 22% from 9 measured ones. That missed our marks, but beat predicting no change between like cases. A 4×4 k-mesh moved r²SCAN's formation energies of seven defects by up to 0.03 eV (about 1%) in a stack on Si that is 12 Å wide, and a Si vacancy's by 0.18 eV (about 5%) in one of 11 Å. The search for forms had one round unless the method says two, and it can miss a lower one, above all in a glass. After one round, a harder search put some charge over 0.1 eV lower in r²SCAN in 18 of 70 random defects, by 0.55 eV on average (19% of those formation energies) and up to 1.3. After two, a third round did so in 8 of 50 others, by 0.47 eV on average (23% of those formation energies) and up to 1.0. A state with fewer than two unpaired electrons had our DFT code's light search for lower electronic states, and its standard one lowered none of 180 such states. In 139 defects, VASP's r²SCAN levels on the same structures differed by 0.02 eV on average (0.8% of the first layer's HSE06 gap).", "notes": ["A cell of twice the area moves HSE06's energy of charge −1 by +0.19 eV, so the values aren't converged to better than that.", "None of the other charges that were tried gave HSE06 a deep level in that range. This cell can't show a shallow level.", "The defect may have further levels in its own layer's wider gap, since a charge whose orbital lies in the bands of amorphous InGaZn₄O₇ can't be kept on it here.", "In HSE06 the valence band of amorphous Al₂O₃ reaches into the gap of amorphous InGaZn₄O₇, to 0.10 eV, so a level or a Fermi level under that lies in that band."], "conventions": "Edges, levels and orbitals count from each functional's own valence edge of amorphous InGaZn₄O₇, where that layer comes nearest to the defect. A formation energy has the Fermi level there, and exchanges atoms with F₂ molecules. Atoms keep their numbers in the clean stack. The near atoms' places count from the defect's centre, with z across the layers. Each is at its periodic image nearest that, so a bond may cross the cell's edge. An IAO charge is an atom's charge in our DFT code's intrinsic atomic orbitals.", "band_edges_eV": {"HSE06": {"amorphous InGaZn₄O₇": {"valence": 0.0, "conduction": 2.47}, "amorphous Al₂O₃": {"valence": 0.1, "conduction": 5.54}}, "HISS": {"amorphous InGaZn₄O₇": {"valence": 0.0, "conduction": 3.4}, "amorphous Al₂O₃": {"valence": 0.01, "conduction": 6.52}}, "TASK": {"amorphous InGaZn₄O₇": {"valence": 0.0, "conduction": 2.25}, "amorphous Al₂O₃": {"valence": -0.04, "conduction": 6.08}}, "r²SCAN": {"amorphous InGaZn₄O₇": {"valence": 0.0, "conduction": 1.32}, "amorphous Al₂O₃": {"valence": 0.05, "conduction": 4.43}}}, "lowest held charges as the Fermi level rises through the gap of amorphous InGaZn₄O₇": {"HSE06": ["−1"], "HISS": ["−1"], "TASK": ["−1"], "r²SCAN": ["−1"]}, "charge_states": [{"charge": "−1", "formation_energy_eV": {"HSE06": -0.29, "HISS": -0.09, "r²SCAN": -1.32}, "in_HSE06": {"net_spin_moment_mu_B": 0, "atoms": [{"atom": "F274", "bonds_angstrom": {"Ga4": 1.901, "Al186": 1.957, "Zn38": 2.099}, "bond_angles_degrees": [90.7, 120.9, 143.0], "iao_charge": -0.53}, {"atom": "Ga4", "bonds_angstrom": {"O77": 1.819, "O115": 1.824, "O215": 1.834, "F274": 1.901}, "bond_angles_degrees": [90.1, 90.3, 100.1, 115.1, 119.6, 124.3], "iao_charge": 1.18, "iao_charge_in_the_clean_stack": 1.13}, {"atom": "O248", "bonds_angstrom": {"Al185": 1.821, "Ga5": 1.859, "Zn34": 2.022}, "bond_angles_degrees": [88.0, 100.9, 112.9], "iao_charge": -0.95, "iao_charge_in_the_clean_stack": -0.84}, {"atom": "Ga9", "bonds_angstrom": {"O258": 1.782, "O247": 1.797, "O77": 1.858, "O237": 1.877}, "bond_angles_degrees": [96.0, 97.5, 110.7, 115.5, 118.4, 120.0], "iao_charge": 1.08, "iao_charge_in_the_clean_stack": 1.06}, {"atom": "O104", "bonds_angstrom": {"Al186": 1.829, "Zn38": 1.978, "Al146": 2.029, "Zn24": 2.04}, "bond_angles_degrees": [92.8, 98.6, 98.8, 99.6, 124.7, 147.3], "iao_charge": -1.08, "iao_charge_in_the_clean_stack": -1.06}, {"atom": "Zn53", "bonds_angstrom": {"O143": 1.913, "O123": 1.917, "O78": 2.021, "O255": 2.185}, "bond_angles_degrees": [81.9, 101.2, 104.6, 116.9, 117.6, 122.0], "iao_charge": 1.5, "iao_charge_in_the_clean_stack": 1.5}, {"atom": "O119", "bonds_angstrom": {"Ga2": 1.772, "Zn51": 1.875, "Zn57": 1.935}, "bond_angles_degrees": [100.2, 107.2, 113.3], "iao_charge": -1.12, "iao_charge_in_the_clean_stack": -1.14}], "new_bonds_angstrom": {"Ga4–F274": 1.9, "Zn38–F274": 2.1, "Zn53–O255": 2.19, "O104–Al146": 2.03, "Al186–F274": 1.96}, "broken_bonds_angstrom": {"Ga4–O248": 2.92, "Ga9–O104": 3.33, "Zn53–O119": 3.17}, "largest_move_of_a_host_atom_angstrom": {"within 5 Å": 1.18, "beyond": 0.82}, "included_correction_for_periodic_images_eV": 0.05, "near_atoms_angstrom": {"F274": [0.0, 0.0, 0.0], "Ga4": [-1.45, -1.09, -0.58], "Al186": [1.69, -0.04, 0.99], "Zn38": [0.71, 1.58, -1.19], "O104": [2.3, 0.56, -0.63], "O261": [1.04, 1.61, 1.69], "O230": [0.85, -0.93, 2.25], "O115": [-1.3, -2.09, 0.94], "O77": [-0.58, -1.44, -2.13], "O252": [-1.71, 0.23, 2.08], "O215": [-2.81, 0.15, -0.55], "O118": [-1.1, 2.37, -1.36], "O247": [1.82, -2.32, -0.4], "Al164": [-0.54, 1.46, 2.57], "Al181": [-1.06, -1.35, 2.59], "Ga9": [1.11, -2.21, -2.05], "O102": [0.43, 0.94, -3.07], "Zn24": [3.48, -1.09, -0.91], "O237": [2.56, -1.37, -2.89], "Al146": [3.7, 2.01, -0.87], "O258": [0.67, -3.71, -2.89], "O248": [-3.74, -2.34, -1.89], "Zn34": [-4.65, -0.95, -0.74], "O78": [3.48, 1.76, -2.86], "O255": [4.91, 0.54, -0.84], "Ga5": [-3.79, -1.51, -3.55], "O123": [-4.18, 2.16, -2.92], "Zn53": [5.33, 0.95, -2.95], "Al185": [-5.17, -3.43, -1.6], "O143": [5.49, -0.82, -3.65], "Ga2": [3.79, -0.14, -6.51], "O119": [4.89, 1.18, -6.08], "Zn51": [-4.48, 1.13, -7.0], "Zn57": [4.14, 2.81, -6.8]}}, "change of HSE06's formation energy in a cell of twice the area, eV": 0.19, "higher_forms_without_the_electronic_search": {"r²SCAN": [{"eV_higher": 1.15, "net_spin_moment_mu_B": 0, "new_bonds_angstrom": {"Ga4–O104": 1.93, "Ga4–O247": 2.03, "Ga4–F274": 1.84, "Zn38–F274": 2.04, "O87–Al192": 2.06, "O101–Al186": 1.9, "Al179–O230": 2.08}, "broken_bonds_angstrom": {"Ga4–O215": 3.85, "Ga4–O248": 4.49, "Ga9–O104": 3.11, "Zn24–O247": 2.41, "O101–Al149": 2.7, "Al181–O230": 2.94}}, {"eV_higher": 1.24, "net_spin_moment_mu_B": 0, "new_bonds_angstrom": {"Ga4–F274": 2.01, "Ga5–O215": 1.96, "Zn64–O259": 2.25, "Al168–F274": 1.83}, "broken_bonds_angstrom": {"Zn64–O90": 2.83, "Al144–O222": 2.91, "Al168–O215": 3.2}}]}}], "charges_tried_and_not_held": {"HSE06": {"0": "the charge or a change of bonds went elsewhere in the stack"}, "r²SCAN": {"+1": "a hole lay in the stack's own filled states, wholly or in part", "0": "a hole lay in the stack's own filled states, wholly or in part"}}, "agreement_of_the_functionals": {"formation_energies_of_one_sign": "1 of 1"}, "run_times": ["r²SCAN relaxation in our DFT code, 7 runs (273 to 274 atoms): 41 to 1,728 s each on 16 vCPUs (AMD EPYC, AMD EPYC 9755, Intel Xeon).", "search of the defect's forms with the learned potential PET-MAD, 2 runs (274 atoms): 327 to 564 s each on 16 vCPUs (AMD EPYC).", "r²SCAN single point with a search for lower states in our DFT code (273 atoms): 156 s on 16 vCPUs (AMD EPYC).", "r²SCAN rough single points on the proposed forms in our DFT code, 4 runs (274 atoms): 90 to 337 s each on 16 vCPUs (Intel Xeon).", "r²SCAN relaxation in our DFT code, 11 runs (273 to 274 atoms): 13 to 35 s each on one H100.", "relaxations with a learned potential, and not DFT, 2 runs (274 atoms): 6 to 19 s each on one shared H100.", "r²SCAN single point with a search for lower states in our DFT code (274 atoms): 14 s on one H100.", "HSE06 relaxation in our DFT code (273 atoms): 400 s on 16 vCPUs (AMD EPYC).", "HSE06 single point with a search for lower states in our DFT code (273 atoms): 607 s on 32 vCPUs (AMD EPYC).", "HSE06 relaxation in our DFT code, 3 runs (274 to 547 atoms): 24 to 67 s each on one H100.", "HSE06 single point with a search for lower states in our DFT code (274 atoms): 39 s on one H100.", "HISS single point with a search for lower states in our DFT code (274 atoms): 53 s on one H100.", "HISS single point with a search for lower states in our DFT code (273 atoms): 625 s on 32 vCPUs (AMD EPYC).", "TASK single point with a search for lower states in our DFT code (274 atoms): 19 s on one H100.", "TASK single point with a search for lower states in our DFT code (273 atoms): 135 s on 16 vCPUs (AMD EPYC).", "HSE06 relaxation in our DFT code (546 atoms): 30 s on one H200."]}